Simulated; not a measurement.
{"formula": "La2CuS4", "space_group": "P2_1/c", "property": "effective masses", "method": {"name": "r²SCAN without spin–orbit coupling or phonons, as the bare bands' conductivity masses, averaged over each edge's carriers at 300 K", "program": "The DFT code and BoltzTraP2 26.3.1"}, "notes": ["A carrier's mass is the harmonic mean over directions.", "The distance to the next band is the least at one k-point, among the states within 0.1 eV of the edge.", "Coordinates of k are in the reciprocal axes of the conventional cell.", "The remaining notes are on the crystal's structure and ground state.", "r²SCAN puts Cu's and Ag's filled d levels too high, so such a compound's gap is typically 0.6 to 1.1 eV too narrow, and can close."], "caution": "Some of these results are doubtful; see the notes after them.", "values": {"electron_mass_mₑ": 3.0, "electron_masses_by_direction_mₑ": {"along b": 1.9, "at 19° from a": 2.8, "at 19° from the normal to the ab plane": 9.2}, "electron_density_of_states_mass_mₑ": 4.7, "effective_density_of_conduction_states_at_300_K_per_cm3": 2.6e+20, "conduction_bottom_at": "near k = (0.39, 0, −0.33)", "distance_to_the_next_conduction_band_eV": 0.0, "hole_mass_mₑ": 1.5, "hole_masses_by_direction_mₑ": {"at 7° from the normal to the ab plane": 0.96, "along b": 1.2, "at 7° from a": 7.6}, "hole_density_of_states_mass_mₑ": 2.5, "effective_density_of_valence_states_at_300_K_per_cm3": 1e+20, "valence_top_at": "near k = (0.25, 0, −0.11)", "distance_to_the_next_valence_band_eV": 0.09}, "structure": {"cell": {"a": 7.76, "b": 7.584, "c": 10.919, "beta": 104.66}, "sites": [["La", "4e", 0.0295, 0.1251, 0.3249], ["La", "4e", 0.4404, 0.2021, 0.139], ["Cu", "4e", 0.1776, 0.6163, 0.4959], ["S", "4e", 0.0539, 0.2123, 0.5867], ["S", "4e", 0.2527, 0.605, 0.707], ["S", "4e", 0.2903, 0.0675, 0.875], ["S", "4e", 0.3897, 0.5548, 0.0259]], "relaxed_in": "r²SCAN", "starting_structure": "a measured one from the Crystallography Open Database"}, "ground_state": {"method": "r²SCAN", "program": "dft", "energy_above_hull_meV_per_atom": 1, "magnetic_order": "none"}, "notes_on_the_results": {"notes": ["The remaining notes are on the crystal's structure and ground state.", "Learned potentials relaxed some other structures of this formula and put them higher, and DFT didn't calculate them, so one may still be lower."], "on_the_method": {"known_error": "We have no test on bands as narrow as its electrons', whose masses depend strongly on the functional, and whose real carriers often hop as small polarons, while in our tests the holes' masses of nine semiconductors were 13% off HSE06's."}}, "run_times": {"this_property": ["r²SCAN single point with band energies, 6 runs (28 atoms, 18 k-points): from 16 s (bands at 32 k-points) to 80 s (bands at 320 k-points) on 16 vCPUs, summing to 5.7 min.", "r²SCAN single point with band energies (28 atoms, 18 k-points, bands at 2 k-points): 20 s on 4 vCPUs (AMD EPYC).", "BoltzTraP2, band interpolation and Boltzmann transport (28 atoms, 8 bands, 587 irreducible k-points): 13 s on 4 vCPUs (AMD EPYC).", "Together these used 93 vCPU-minutes."]}}